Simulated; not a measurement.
{"formula": "Li2(OH)Cl", "space_group": "Pnma", "property": "relaxed structure and formation energy", "method": {"name": "r²SCAN", "program": "dft", "known_error": "On oxides and halides in our tests, it missed measured formation enthalpies by 0.07 eV per atom and volumes by 1% on average. Its competing phases and elements may have used any of our builds. Put on one zero, their energies agreed within 0.13 meV per atom in nine of ten, but about one magnetic run in fifty ended in another state."}, "notes": ["A learned potential took the relaxation's first steps, and DFT finished it. No distortion of lower symmetry was looked for, except any that an order of spins or orbitals brings, so the crystal may be unstable against one.", "The hull is built from a list of measured and predicted phases of these elements, in the same method. Most of those were relaxed by a learned potential and then loosely by DFT, which in a few left the potential's cell as it was.", "The formation energy leaves out zero-point energy, which matters with so much hydrogen.", "The formation energy is relative to bcc Li, O₂ molecules, H₂ molecules and Cl₂ molecules.", "Our list of phases has no other structure of this formula, so none was compared.", "The relaxed crystal is itself among the listed phases, one from the Materials Project.", "The gap in r²SCAN is typically 20 to 30% too narrow, by our tests."], "values": {"formation_energy_eV_per_atom": -1.82, "energy_above_hull_meV_per_atom": 2, "cohesive_energy_eV_per_atom": 3.75, "band_gap_eV": 5.86, "gap_is_direct": false, "least_direct_gap_eV": 5.87, "density_g_per_cm3": 1.5, "volume_Å3_per_atom": 14.71, "magnetic_order": "none", "dimensions_of_bonding": 3, "is_polar": false, "nearest_neighbours_Å": {"O–H": 0.97, "Li–O": 1.92, "Li–Cl": 2.4}, "neighbours": {"Li": "2 O at 1.92 and 1.93 Å (103° apart), 2 Cl at 2.40 and 2.41 Å and 1 Li at 2.40 Å [LiO₂Cl₂ tetrahedron, angles 99 to 122°]", "O": "1 H at 0.97 Å and 4 Li (2 at 1.92 and 2 at 1.93 Å)", "H": "1 O at 0.97 Å, facing 1 Cl at 2.41 Å (O–H···Cl 164°)", "Cl": "4 Li (2 at 2.40 and 2 at 2.41 Å)"}, "lowest_mixture_of_other_formulas": [{"formula": "Li4(OH)3Cl", "space_group": "P2_1/m", "share_of_atoms": 0.733, "formation_energy_eV_per_atom": -1.731, "structure_is_from": "the Materials Project"}, {"formula": "LiCl", "space_group": "Fm-3m", "share_of_atoms": 0.267, "formation_energy_eV_per_atom": -2.071, "structure_is_from": "the Materials Project"}], "energy_above_that_mixture_meV_per_atom": 2}, "structure": {"cell": {"a": 9.619, "b": 5.398, "c": 5.665}, "sites": [["Li", "8d", 0.1189, 0.0002, 0.0654], ["O", "4c", 0.4792, 0.25, 0.3889], ["H", "4c", 0.4447, 0.25, 0.2288], ["Cl", "4c", 0.2969, 0.25, 0.8854]], "relaxed_in": "r²SCAN", "before_relaxation": {"source": "a calculated one from the Materials Project", "space_group": "Pnma", "cell": {"a": 9.531, "b": 5.558, "c": 5.844}, "sites": [["Li", "8d", 0.1231, 0.0001, 0.0699], ["O", "4c", 0.4792, 0.25, 0.4027], ["H", "4c", 0.4456, 0.25, 0.2444], ["Cl", "4c", 0.308, 0.25, 0.9019]]}}, "notes_on_the_results": {"notes": ["Through its 2 O and 2 Cl, Li shares edges with 3 Li, and corners with 6 Li (Li–O/Cl–Li 104 to 151°).", "No moments survive from a start with parallel spins.", "The band gap is indirect, from a point near k = (0, 0, 0.3) to Γ. The least direct gap lies at Γ. Here k is in the reciprocal axes of the conventional cell."]}, "run_times": {"relaxation_and_ground_state": ["The learned potential PET-MAD, first guess at the structure, which DFT may not use (20 atoms): 29 s on 4 vCPUs (AMD EPYC).", "r²SCAN single point, 2 runs (20 atoms): 15 s (36 k-points, spin-polarised) and 25 s (144 k-points) on 4 vCPUs (Intel Xeon).", "r²SCAN relaxation (20 atoms, 36 k-points, 6 steps): 6 s on 16 vCPUs (Intel Xeon).", "r²SCAN single point with band energies (20 atoms, 36 k-points, bands at 73 k-points): 7 s on 16 vCPUs (Intel Xeon).", "r²SCAN single point with band energies (20 atoms, 36 k-points, bands at 11 k-points): 8 s on 4 vCPUs (Intel Xeon).", "Together these used 8.6 vCPU-minutes."]}}